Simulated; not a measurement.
{"property": "capture of carriers at a defect's level", "host": "bixbyite Y₂O₃", "formula": "Y2O3", "space_group": "Ia-3", "defect": "Mn on a site of Y", "symbol": "Mn_Y", "level": "(+2/+1)", "lies_on": "site 1 of Y's 2 kinds (6 O at a mean 2.28 Å in the crystal)", "series": ["Capture at the levels of Mn_Y in bixbyite Y₂O₃", "Capture at the (+2/+1) level of Mn_Y in bixbyite Y₂O₃, alone and with a neighbouring defect", "Capture at the (+2/+1) level of defects on a site of Y in bixbyite Y₂O₃", "Capture at the (+2/+1) level of Mn on a cation's site, in several hosts"], "method": "Every value is calculated by DFT, and not measured, in our plane-wave PAW DFT code. Each is under its method's name: the screened hybrid HSE06; DD-r²SCAN, which is r²SCAN with a share of 1/ε∞ = 0.267 of unscreened exact exchange; the middle-range hybrid HISS; or plain r²SCAN, whose gap is too narrow. The cell has 160 sites, on r²SCAN's lattice, with one mean-value k-point and smooth cutoffs centred on 510 eV (HSE06 and HISS) and 540 eV (DD-r²SCAN and r²SCAN). Each charge's start came from a search of many sites, shapes and spins in r²SCAN and HSE06. HSE06 relaxed those starts. To find two states that a downhill path joins, one charge's structure is then given the other charge and relaxed. Each method relaxed both states at those spins, and followed each along the line through the minima, with closed shells kept unpolarised. Lower electronic states were searched for at both minima's structures, and not at the other points. The points take a looser SCF tolerance than the default, which moved a test's energy by under 0.2 meV. Where the carrier leaves its orbital on the defect, the difference of the two curves is extended as a straight line. Levels have Kumagai and Oba's correction (Phys. Rev. B 89, 195205), and count from that method's own band edges. The ions beyond the cell are added, as a second vibration that a point charge displaces, to the relaxation energies, Huang–Rhys factors, light, barriers and cross-sections. Cross-sections follow Alkauskas, Yan and Van de Walle (Phys. Rev. B 90, 075202), on each method's anharmonic curves. All take HSE06's electron–phonon coupling with the bands within 26 meV of the edge, uncorrected for the cell's charge, and a point charge's Sommerfeld factor at HSE06's harmonic mean mass. That analysis is by our own code. There is no spin–orbit coupling, dispersion term, vibrational entropy or narrowing of the gap by vibrations.", "lab_check": {"result": "This kind missed most of the marks that were set before it was compared with measurements. Only its levels passed. The figures are HSE06's, mostly for Si, Ge and GaN, and no gate oxide or silicon nitride was checked.", "levels": "Passed in HSE06 and DD-r²SCAN, and missed in the other two. 55 of 57 were found, and missed by 0.13 eV on average (10% of the gap), and by up to 0.67. DD-r²SCAN's missed by 0.13, HISS's by 0.18 and r²SCAN's by 0.28. Differences within a host missed by 0.14 eV, which is 90% of their mean size, though those over 0.2 eV had the right sign in 93% of pairs. The only three in oxides (Ga₂O₃ and ZnO) were all about 0.4 eV too shallow (34 to 71% of their depth). HSE06's gaps of GaN and AlN are 8% too narrow, and the other hybrids' 5 to 16% too wide. Oxides' gaps may be further off.", "relaxation_energies": "Missed. 20 were too large by 0.17 eV on average (53% of the measured mean), as an offset and not a factor, and the other hybrids' were larger still. In GaN about 0.07 eV of that comes from how the measured ones are defined. Changes within a host were good to 28%, and those over 0.1 eV had the right sign in 96% of pairs. Ten phonon energies were 37% too low, largely as they leave out the ions beyond the cell.", "light": "Missed. All 16 energies were too low, by 0.45 eV on average (17%; DD-r²SCAN's missed by 12% and HISS's by 11%) and by up to 1.3 in ZnO, though changes over 0.2 eV within a host all had the right sign. Ten widths in GaN were within 11% on average, but their order was unreliable.", "cross_sections": "Missed badly. 30 of 44 got a value. The 16 that release under three times their relaxation energy were off by a median factor of 10, and by up to 10⁵. The other 14 were off by a median factor of about 6,000, and by up to 10¹⁰ or more, nearly all too low, as were all 7 at attractive centres.", "barriers": "Missed. The cross-sections' own had a value for only 11, which missed by 0.02 eV on average, or as much as their size. Of the 16 classical barriers on the curves, 8 were under 0.1 eV, and the rest were 0.12 to 2.3 eV. So a high barrier or a small cross-section here doesn't show that the real capture is slow."}, "known_error": "A random sample, of 69 levels of 25 defects, was repeated in HSE06 in a cell about twice as large, at one k-point. In gaps over 2 eV the levels moved by 0.3% of the gap on average, the relaxation energies by 1.5% of their mean and the barriers by 5% of theirs. In narrower gaps those were 1.3%, 7% and 27%, the last mostly in a few cases. Cross-sections typically moved under twofold, but at worst by over 10⁵ (in Ge). By the later, fuller set of those repeats, about one in nine distances between the minima, and one in seven Huang–Rhys factors, moved by 10% or more. Searching 26 crossings in all coordinates changed their barriers by about 20% of their mean, and lowered 5 by over 0.1 eV. In a small cell, VASP's HSE06 repeated 172 sums of the two relaxation energies to 0.3% of their mean in the wider gaps, and to 0.5% in the narrower. In one more it ended in another electronic state, and was 55% higher. A barrier that rests on an extended curve is rough. Searching 47 defects again, with three times the random moves, found a state that was over 0.1 eV lower at 5 of their 154 stable charges (3%), all in oxides.", "definitions": "Q is the mass-weighted distance along the straight line from the higher charge's minimum (x = 0) to the lower's (x = 1). A charge's relaxation energy is its energy at the other's structure above its own minimum. Its phonon energy is from the cell's curvature along Q about that minimum, and its Huang–Rhys factor counts the phonons in its relaxation. A barrier on the curves is the least classical energy at which the two states meet, with the carrier at its band's edge. Tunnelling or a crossing off the line can make a real activation energy far lower, and a repulsive centre's field adds to it. Marcus's is (released − λ)²/4λ, for the mean relaxation energy λ, where the two are within twofold. A capture is inverted if it releases more than the final charge's relaxation energy. Light's energies are vertical ones, between the level and that band's edge. They're given where they lie in the gap and both charges keep the carrier on the defect, and don't show that it glows. A width is at half height, for a Gaussian. It takes one vibration along the line for all those in the cell, and so is narrower than they would give wherever soft and stiff ones both take part. A cross-section is for direct capture by many phonons alone, into one final structure, and is the coefficient over √(3kT/m), with the density-of-states mass. It leaves out capture through excited or hydrogen-like states, other vibrations, Auger capture and light, so a real one can be far larger. The carrier is taken to be in its band, though many oxides trap holes by themselves. A host's atom between the sites, with an empty site beside it, has sometimes just swung aside by about 1 Å, with its bonds whole. A small v is a vacancy.", "notes_with_values_in_HSE06_unless_they_name_another_method": ["In this host HSE06 traps a hole with no defect, about 0.13 eV from its band's edge. So a defect binds one only by as much as its level is deeper than that.", "Some of these results are doubtful; see the notes after them."], "band_gap_eV": {"HSE06": 5.66, "DD-r²SCAN": 6.82, "HISS": 6.42, "r²SCAN": 4.67}, "level_above_valence_band_eV": {"HSE06": 0.22, "DD-r²SCAN": 0.85, "HISS": 0.6}, "distance_between_the_minima_u½Å": {"HSE06": 2.87, "DD-r²SCAN": 2.88, "HISS": 2.85}, "longest_move_of_an_atom_Å": {"HSE06": 0.2, "DD-r²SCAN": 0.2, "HISS": 0.16}, "part_of_each_relaxation_energy_from_ions_beyond_the_cell_eV": 0.29, "states": [{"charge": 2, "net_spin_μB": 4, "structure_in_HSE06": "One Mn lies on a 6-fold site of Y, with 6 O at 1.89 to 2.00 Å.", "relaxation_is_a_rough_one_from_an_extended_curve_in": "HSE06 and DD-r²SCAN", "relaxation_energy_eV": {"HSE06": 1.0, "DD-r²SCAN": 1.22, "HISS": 1.23}, "phonon_energy_meV": {"HSE06": 31, "DD-r²SCAN": 32, "HISS": 32}, "Huang_Rhys_factor": {"HSE06": 27.0, "DD-r²SCAN": 33.0, "HISS": 33.0}}, {"charge": 1, "net_spin_μB": 3, "structure_in_HSE06": "One Mn lies on a 6-fold site of Y, with 6 O at 1.99 Å.", "relaxation_energy_eV": {"HSE06": 1.48, "DD-r²SCAN": 1.51, "HISS": 1.39}, "phonon_energy_meV": {"HSE06": 35, "DD-r²SCAN": 35, "HISS": 35}, "Huang_Rhys_factor": {"HSE06": 38.0, "DD-r²SCAN": 39.0, "HISS": 36.0}}], "electron_capture": {"reaction": "Mn_Y(+2) + e⁻ → Mn_Y(+1)", "centre": "attractive", "energy_released_eV": {"HSE06": 5.44, "DD-r²SCAN": 5.96, "HISS": 5.82}, "barrier_rests_on_an_extended_curve_in": "HSE06 and DD-r²SCAN", "barrier_on_the_curves_eV": {"DD-r²SCAN": "over 2.5", "HISS": "over 2.5"}, "Marcus's_barrier_eV": {"HSE06": "over 2.5", "DD-r²SCAN": "over 2.5", "HISS": "over 2.5"}, "emitted_light_eV": {"HSE06": 3.96, "DD-r²SCAN": 4.45, "HISS": 4.43}, "its_width_at_0_K_eV": {"HSE06": 0.62, "DD-r²SCAN": 0.62, "HISS": 0.57}, "doubts_on_the_cross_section": "In HSE06 the capture releases over three times its relaxation energy, where one vibration gives far too little, and other routes usually take over. An attractive centre often captures much faster through its hydrogen-like states.", "direct_multiphonon_cross_section_at_300_K_cm²": {"HSE06": "under 1e-24", "DD-r²SCAN": "under 1e-24", "HISS": "under 1e-24"}, "in_HSE06": {"coupling_eV_per_u½Å": 0.0099, "coupling_taken_at": "Mn_Y(+2)", "Sommerfeld_factor_at_300_K": 18.0}}, "hole_capture": {"reaction": "Mn_Y(+1) + h⁺ → Mn_Y(+2)", "centre": "repulsive", "energy_released_eV": {"HSE06": 0.22, "DD-r²SCAN": 0.85, "HISS": 0.6}, "barrier_rests_on_an_extended_curve_in": "DD-r²SCAN", "barrier_on_the_curves_eV": {"DD-r²SCAN": 0.03}, "Marcus's_barrier_eV": {"HSE06": 0.21, "DD-r²SCAN": 0.05, "HISS": 0.09}, "absorbed_light_that_frees_the_carrier_eV": {"HSE06": 1.7, "DD-r²SCAN": 2.37, "HISS": 1.99}, "direct_multiphonon_cross_section_at_300_K_cm²": {"HSE06": 7.2e-22, "DD-r²SCAN": 5.5e-19, "HISS": 4.6e-20}, "its_range_among_the_hybrids_in_decades": 2.9, "in_HSE06": {"coupling_eV_per_u½Å": 0.014, "coupling_taken_at": "Mn_Y(+2)", "Sommerfeld_factor_at_300_K": 0.00023, "coefficient_at_300_K_cm³_per_s": 5e-15, "cross_section_cm²": {"150 K": "under 1e-24", "450 K": 1.7e-20}, "its_activation_energy_near_300_K_eV": 0.23}}, "agreement_between_methods": {"the_level_lies": {"in the gap's lower half": "HSE06, DD-r²SCAN and HISS"}, "the_lower_barrier_on_the_curves_is": {"the hole's": "HSE06, DD-r²SCAN and HISS"}, "the_electron's_capture_is": {"inverted": "HSE06, DD-r²SCAN and HISS"}, "the_hole's_capture_is": {"not inverted": "HSE06, DD-r²SCAN and HISS"}, "range_of_λ_among_the_hybrids_as_percent_of_its_mean": 10}, "atoms_in_HSE06": {"orbital_that_takes_the_carrier": "By Löwdin's projections at x = 0.5 and one k-point, which can make like atoms differ, it has 44% on O3 (mostly p) and 34% on O5 (mostly p), and 2% on the half of the atoms that is furthest from the defect.", "bonds_and_near_distances_that_change_most_Å_from_+2_to_+1": ["O3–O5 2.29 → 2.65", "Y4–O5 2.550 → 2.339", "O3–Y5 2.524 → 2.339", "Y1–O5 2.487 → 2.364", "O1–Mn1 1.889 → 1.991", "O3–Y2 2.466 → 2.365", "O2–Mn1 1.896 → 1.991"], "columns": "atom | place at x = 0, in Å from the defect's middle | move to x = 1, in Å | moments at x = 0 and 1, in μB | Bader charges likewise", "nearest_atoms": ["Mn1 | 0.00 0.00 0.00 | 0.01 0.11 0.11 | 2.92 3.05 | 2.05 2.04", "O1 | -1.29 -1.18 -0.72 | -0.01 0.03 0.01 | 0.02 -0.01 | -1.32 -1.35", "O2 | 1.25 -0.73 -1.23 | 0.02 0.02 0.03 | 0.02 -0.01 | -1.32 -1.35", "O3 | 1.15 1.33 0.91 | 0.16 0.04 0.02 | 0.51 -0.01 | -1.05 -1.35", "O4 | -0.81 1.35 -1.19 | 0.00 0.06 0.04 | -0.01 -0.01 | -1.35 -1.35", "O5 | -1.05 0.95 1.40 | -0.20 -0.01 0.01 | 0.43 -0.01 | -1.11 -1.35", "O6 | 0.84 -1.24 1.32 | -0.01 0.05 0.05 | -0.01 -0.01 | -1.35 -1.35", "Y1 | -2.58 2.38 0.05 | -0.02 -0.03 0.03 | 0.01 0.01 | 2.24 2.23", "Y2 | 2.23 0.10 2.75 | 0.01 0.04 -0.03 | 0.01 0.01 | 2.23 2.23", "Y3 | -0.01 2.85 2.44 | -0.01 -0.13 -0.10 | 0.00 0.01 | 2.23 2.23", "Y4 | -2.99 0.05 2.79 | 0.01 0.02 -0.05 | 0.02 0.00 | 2.23 2.23", "Y5 | 2.66 3.16 0.04 | -0.02 -0.07 0.02 | 0.01 0.00 | 2.23 2.24", "O7 | 3.77 1.50 -0.89 | 0.06 0.00 -0.04 | 0.02 0.00 | -1.48 -1.48"]}, "curves_in_HSE06": {"columns": "x | Q in u½Å | the cell's energy in eV above its own minimum, of Mn_Y(+2) | of Mn_Y(+1). Brackets mark a point that the curve leaves out, as one charge's electrons are changing their state there or before it, and a dash one that wasn't obtained.", "points": ["-1.50 | -4.32 | 2.625 | (6.538)", "-1.14 | -3.27 | 1.423 | (5.131)", "-0.77 | -2.21 | 0.619 | 3.819", "-0.40 | -1.15 | 0.158 | 2.356", "0.00 | 0.00 | 0.000 | 1.190", "0.25 | 0.72 | 0.055 | 0.667", "0.50 | 1.43 | 0.210 | 0.296", "0.75 | 2.15 | 0.425 | 0.074", "1.00 | 2.87 | (0.499) | 0.000", "1.34 | 3.86 | (0.630) | 0.141", "1.71 | 4.90 | – | 0.604", "2.08 | 5.95 | – | 1.406", "2.45 | 7.04 | – | 2.607"]}, "repeats": {"HSE06_in_80_sites_at_one_k_point": {"note": "A relaxation energy is a rough one, from an extended curve.", "level_above_valence_band_eV": 0.22, "distance_u½Å": 2.64, "relaxation_energies_eV": [1.2, 1.48]}}, "host_crystal": {"primitive_cell_Å": ["5.3045 5.3045 5.3045", "5.3045 -5.3045 -5.3045", "-5.3045 5.3045 -5.3045"], "supercell_matrix": [[-1, 1, 0], [0, -1, 1], [1, 2, 1]], "nearest_image_Å": 15, "means_over_directions_in_r²SCAN": {"optical_permittivity": 3.75, "static_permittivity": 12.8, "mean_longitudinal_optical_phonon_meV": 74}, "masses_of_one_band_and_valley_in_HSE06": {"electron": {"density_of_states": 0.52, "harmonic_mean": 0.52}, "hole": {"density_of_states": 2.9, "harmonic_mean": 2.5}}}, "notes_on_the_results": {"notes_with_values_in_HSE06_unless_they_name_another_method": ["The search for starts, in HSE06 or r²SCAN, met a state a little under its own lowest Mn_Y(+2), at this charge or another, in which the host had rearranged further or another defect had formed. That state wasn't taken as a start.", "In HSE06 and DD-r²SCAN Mn_Y(+1) changes its electronic state on the way to the conduction band, probably as its remaining hole hops to the carrier's atom. Its curve is extended from before that change.", "In HISS the carrier changes its orbital on the defect between the minima. The curves keep to one orbital, so barriers beyond that change are less sure.", "In r²SCAN a carrier spread over the cell on relaxing, so there are no values.", "With no defect, this host traps two holes in HSE06 as an O–O bond, and this level is little deeper than that, if at all. "]}, "run_times": ["HSE06 relaxation and search for lower electronic states in our DFT code, 3 runs (160 atoms): 33 to 36 s each on one H100.", "HSE06 in our DFT code: both charges' relaxations, the points of both curves, and the searches for lower electronic states, 2 runs (80 to 160 atoms): 144 to 270 s each on one H100.", "HSE06 relaxation of the perfect supercell, and band edges in the primitive cell, in our DFT code, 2 runs (80 to 160 atoms): 16 to 20 s each on one H200.", "HSE06 electron–phonon couplings with the band edges in our DFT code (160 atoms): 216 s on one H100.", "DD-r²SCAN in our DFT code: both charges' relaxations, the points of both curves, and the searches for lower electronic states (160 atoms): 523 s on one H100.", "DD-r²SCAN relaxation of the perfect supercell, and band edges in the primitive cell, in our DFT code (160 atoms): 20 s on one H200.", "HISS in our DFT code: both charges' relaxations, the points of both curves, and the searches for lower electronic states (160 atoms): 393 s on one H100.", "HISS relaxation of the perfect supercell, and band edges in the primitive cell, in our DFT code (160 atoms): 37 s on one H200.", "r²SCAN in our DFT code: both charges' relaxations, the points of both curves, and the searches for lower electronic states (160 atoms): 1,958 s on 32 vCPUs (AMD EPYC 9755).", "r²SCAN relaxation of the perfect supercell, and band edges in the primitive cell, in our DFT code (160 atoms): 18 s on 32 vCPUs (AMD EPYC)."]}